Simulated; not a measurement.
{"formula": "BeH2", "space_group": "Ibam", "property": "the cohesive energy", "method": {"name": "diffusion Monte Carlo on cohesion, starting from the crystal as relaxed in r²SCAN", "program": "QMCPACK 4.4.0; Quantum ESPRESSO 7.5", "as_run": ["QMCPACK calculated the energy by diffusion Monte Carlo, with the nodes of LDA's orbitals, for the structure that r²SCAN relaxed, and moved no atom."], "by_quantity": ["cohesive energy: diffusion Monte Carlo"], "in_general": "Fixed-node diffusion Monte Carlo on LDA's orbitals with ccECP pseudopotentials, extrapolated from two supercells and two time steps, without vibrations or spin–orbit coupling. In our tests this set-up missed twelve simple crystals' measurements without zero-point energy (Goldzak et al., 2022) by 0.05 eV per atom on average and 0.12 at most. r²SCAN's average was 0.06. This set-up missed some compounds of Ti or later groups' metals by up to 0.8. Quantum ESPRESSO gives the crystal's orbitals and size corrections, and QMCPACK its energy. The free atoms are QMCPACK's on PySCF's orbitals, or PySCF's alone for H, Li, Be, Na and Mg. Our own scripts extrapolate the energies.", "caveats": ["The error is that of the walks' statistics and of the extrapolation from two supercells to an endless crystal, with an allowance for the fixed nodes and the pseudopotentials. That allowance, 0.06 eV per atom, mostly cancels between two forms of one formula. But a run scatters by about 0.02, or about its statistical error where that is larger, and such scatter doesn't cancel."]}, "notes": ["QMCPACK calculated the energy by diffusion Monte Carlo, with the nodes of LDA's orbitals, for the structure that r²SCAN relaxed, and moved no atom.", "The error is that of the walks' statistics and of the extrapolation from two supercells to an endless crystal, with an allowance for the fixed nodes and the pseudopotentials. That allowance, 0.06 eV per atom, mostly cancels between two forms of one formula. But a run scatters by about 0.02, or about its statistical error where that is larger, and such scatter doesn't cancel. The statistical error is a chosen aim, which longer walks would lower."], "caution": "Some of these results are doubtful; see the notes after them.", "structure": {"cell": {"a": 4.102, "b": 8.953, "c": 7.635}, "sites": [["Be", "4a", 0, 0, 0.25], ["Be", "8j", 0.1225, 0.1681, 0], ["H", "8j", 0.2228, 0.8109, 0], ["H", "16k", 0.2252, 0.0883, 0.1518]], "relaxed_in": "r²SCAN", "starting_structure": "a measured one from the Crystallography Open Database"}, "values": {"cohesive_energy_by_diffusion_Monte_Carlo_in_eV_per_atom": 2.8, "correction_by_diffusion_Monte_Carlo_to_the_cohesive_energy_in_eV_per_atom": -0.11}, "notes_on_the_results": {"notes": ["Cohesive energy by diffusion Monte Carlo: 2.80 ± 0.07 eV per atom, from free atoms with the same pseudopotentials, without zero-point motion.", "r²SCAN itself gives 2.91 eV per atom, so the correction by diffusion Monte Carlo is −0.11 ± 0.07.", "The walks were in supercells of 36 and 144 atoms at a time step of 0.025 Ha⁻¹, and in the smaller at 0.05 too. Their cohesive energies were first corrected in LDA, by +0.008 and +0.000 eV per atom for their k-points, and by −0.141 and −0.035 for their size, after Kwee, Zhang and Krakauer (2008). The extrapolation to an endless crystal then changes the larger's by +0.008, and that to no time step by −0.007. The walks' statistics alone give an error of 0.006. In our tests this set-up bound three of four binary compounds of Be too weakly, by about 0.1 eV per atom, so the cohesive energy of BeH₂ may be too low by about that much."], "on_the_method": {"caveats": ["The walks' statistics alone give an error of 0.006. In our tests this set-up bound three of four binary compounds of Be too weakly, by about 0.1 eV per atom, so the cohesive energy of BeH₂ may be too low by about that much."], "uncertainty_of_the_calculation": {"cohesive energy": "0.07 eV per atom"}}}, "run_times": {"this_calculation": ["Quantum ESPRESSO, LDA ground states without and with the KZK finite-size correction (18 atoms, 96 k-points, 180 Ry cutoff): 31 s on 16 vCPUs (AMD EPYC)."]}}